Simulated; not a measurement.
{"film": "amorphous Ga–Zn oxide (Ga:Zn = 1:2)", "defect": "an oxygen vacancy", "series": "Oxygen vacancies in amorphous Ga–Zn oxide (Ga:Zn = 1:2), from site to site", "method": "Plane-wave PAW DFT in our DFT code, at the one k-point (¼, ¼, ¼) and at the film's own fixed lattice. r²SCAN found the structures, with the middle of a smooth cutoff at 330 eV in the searches and then at 540 eV. HSE06, DD-PBE0 and HISS are single points at those structures, at 510 eV. DD-PBE0 has 1/ε∞ = 0.302 of exact exchange, by the film's calculated ε∞, and HISS is a double range-separated hybrid. An even number of electrons was relaxed without spin, and then tested for a lower magnetic state in r²SCAN, but in the hybrids only at saddles with a narrow gap. \"HSE06, relaxed\" is no single point, but has each structure converged again in HSE06. At each charge DFT relaxed starting structures about the site, and for a full shell that stayed there a learned potential proposed more. The lowest form at the site was taken, which needn't be the lowest in the cell. Where hops were searched, it then settled, step by step, into any lower minimum that it reaches with its electrons kept, either over less than 0.2 eV or, if that minimum is no hop away, by a way no higher than its lowest hop. Values are for the settled form unless they say otherwise. A vacancy lies at that O site of the perfect film which is left over when all O are matched to those by the least movement, so it can move while trapped electrons stay on some of the same metals. An ionised one often settles at another site, and its main level then includes that move. Annealing, which wasn't done, would let an ionised one find lower sites and the glass close up further about it, and so raise its levels. A formation energy has the Fermi level at the conduction edge, counts O from ½O₂ and H from ½H₂ at rest, and has Kumagai and Oba's correction for a charge's images. A level (q/q′) is the Fermi level at which those charges tie. Levels are counted from the same method's conduction edge in the perfect cell, with its atoms at rest, so a negative one is in the gap and a positive one in the band. That edge is at Γ, from a 2×2×2 mesh. Electrons that spread over more than a quarter of the atoms are the band's, and give no value. Atoms' shares and charges, lengths and harmonic wavenumbers are r²SCAN's. A free energy adds the ideal gas and three modes for each atom that comes or goes, and no other change in the film's vibrations or edges. To see whether the glass itself had relaxed, each full shell's form was undone, with any missing O put back in the best of up to 25 holes. A form one hop away wasn't, and may include such a gain. It's the end of one of the lowest few hops, and others may end lower. In, Ga and Zn count as bonded to O within 2.65, 2.35 and 2.5 Å, and to H within 2.45, 2.2 and 2.25. A bond to O is broken or made if it passes that by 0.15 Å on both sides. Coordinates are in Å from the O, the vacant site, the H or the middle of two H.", "film's_making": "The film is modelled by 7 cubic, periodic and stoichiometric cells of 156 atoms, with no surface and no hydrogen of their own. A learned potential cooled each from a melt, at 30 K/ps from 1,900 to 700 K, at no pressure. Most compositions were cooled more slowly, but those like this one then tend to crystallise. 1 more of this film's cells was dropped for beginning to crystallise. r²SCAN relaxed the cells to zero pressure, though a cube keeps a shear stress of about 1 GPa, and aged them: it put a vacancy (neutral, and +2) or a proton at each O, or a hydride beside each metal atom, relaxed, undid that and relaxed again, and kept any form that was over 0.04 eV lower with no O–O or metal–metal bond. A wider search can still find lower ones. A sputtered or ALD film isn't made so, and its structure may differ.", "known_errors": "At 34 sites r²SCAN's search was repeated with twice the effort and another seed. Of their 60 forms, 49 kept their energy within 0.05 eV. Seven came out lower, by up to 0.4 eV (about 30% of r²SCAN's gap), and four higher, by up to 0.75. Forms in five compositions were relaxed again in cells eight times as large, in r²SCAN at the lower cutoff and with no new search. Some bare vacancies then gave their electrons to the band, and fell by 0.4 to 1.5 eV (30% of r²SCAN's gap or more), so the small cell can hold forms that a film wouldn't. They were all three neutral ones whose filled level lay within 0.3 eV of the conduction edge, three of 13 from there to 0.7, and seven of nine at +1 within 0.6, but none of 13 deeper forms. With electrons kept at the defect, 39 levels moved by 0.05 eV (root mean square; 4% of that gap), and 81 formation energies by 0.06, but 20 others, in which more than five atoms move over 0.5 Å, by 0.18 (15%). At the same structures, 16 r²SCAN levels differed in VASP by 0.04 eV, and 40 formation energies by 0.07 (root mean squares; 3 and 5% of the gap). From each method's conduction edge, 29 levels lay on average 0.57 eV higher in r²SCAN than in the RPA with G₀W₀'s edge, and 0.40 higher in HSE06 (19 and 14% of G₀W₀'s gap). DD-PBE0's and HISS's differed from the RPA's by 2 and 5% of it (root mean squares), though their gaps are 17% wider. Where the ionised vacancy barely stays at its site, how far it settles depends on the search. ", "lab_check": "We found no measured thermodynamic level or formation energy of this defect in an amorphous film, so those and their trends with composition are unchecked. In crystalline ZnO, each method makes the vacancy deep, with no stable +1 charge, as is observed. Its filled level's depth there was 32% (1.0 eV) less than its absorption peak's energy in HSE06, which misses our bar of 0.8 eV, and 9 to 11% less in DD-PBE0 and HISS. With no bar set, 53 neutral vacancies' filled levels in amorphous InGaZnO₄ were compared with the mean optical depths of states in two sorts of transistor, which were put down to vacancies only by comparison with DFT. On average HSE06's were 17 and 31% too shallow, DD-PBE0's 36 and 13% too deep, and HISS's within 15%. HSE06's gap of amorphous InGaZnO₄ is 21% under measured ones, and DD-PBE0's and HISS's are 8 to 9% over.", "cell": {"atoms": "Ga24 Zn48 O84", "side_Å": 12.56, "film's_density_g/cm³": 5.14}, "site": "cell 4, site 120 (Zn4), an O that was chosen at random, apart from its cell's others", "that_O_in_the_perfect_film": {"its_metals_(and_how_many_O_each_has)": "Zn at 1.96 Å (4 O), Zn at 1.97 Å (4 O), Zn at 1.99 Å (5 O), Zn at 2.00 Å (4 O)", "Bader_charge_e": -1.29, "electron's_potential_energy_over_the_mean_at_O_eV": 0.22, "atoms_within_3.5_Å_xyz": "O 0.00 0.00 0.00; Zn -1.05 -1.44 0.82; Zn 0.19 1.52 1.23; Zn 1.86 -0.69 -0.10; Zn -0.43 -0.86 -1.76; O 2.20 0.09 1.70; O -1.79 2.16 0.58; O -1.64 -2.20 -0.83; O 1.29 -1.92 -1.74; Zn 1.07 -1.41 2.63; Zn -2.04 2.00 -1.48; O -2.95 -0.78 1.13; O 1.74 -2.55 1.13; O 1.58 2.83 0.68; O -0.30 2.54 -2.20; O -0.85 -1.92 2.65; O 3.18 0.35 -1.19; O -1.48 -0.01 -3.09"}, "cell's_gap_eV": {"r²SCAN": 1.69, "HSE06": 2.92, "DD-PBE0": 4.14, "HISS": 3.82, "HSE06, relaxed": 2.95}, "calculated_static_permittivity_in_the_correction": 10.6, "charges": [{"charge": "+2", "starting_structures": "30, of which 1 went to another place or bonding", "film's_change": {"furthest_move": "Zn by 1.47 Å", "move_over_0.5_Å": "7 Zn and 4 O", "bonds_broken": "4 Zn–O", "bonds_made": "5 Zn–O"}, "atoms_within_3.5_Å_xyz": "Zn -1.33 -1.83 0.66; Zn -0.08 -1.13 -2.19; O 1.41 -1.83 -1.32; O 2.12 -0.25 1.62; Zn 2.59 -0.86 -0.09; O -1.69 2.09 0.62; O -1.40 -2.11 -1.10; Zn 0.08 2.32 1.64; Zn -2.01 2.04 -1.46; Zn 0.99 -1.54 2.66; O -0.91 -2.02 2.45; O -3.02 -0.88 1.08; O -0.29 2.57 -2.17; O -1.32 -0.06 -3.11; O 1.73 2.86 0.73; Ga -3.16 0.99 1.02", "formation_energy_eV": {"r²SCAN": 4.19, "HSE06": 4.56, "DD-PBE0": 5.62, "HISS": 5.44, "HSE06, relaxed": 4.59}, "of_which_the_images'_correction_in_r²SCAN_eV": 0.42, "a_lower_form_one_hop_away": {"hop": "the vacancy moves", "barrier_in_r²SCAN_eV": 0.89, "formation_energy_eV": {"r²SCAN": 3.84, "HSE06": 4.23, "DD-PBE0": 5.29, "HISS": 5.26, "HSE06, relaxed": 4.26}}}, {"charge": "+1", "starting_structures": "3, of which 1 gave electrons to the conduction band", "trapped_electrons": {"of_the_highest_filled_level": "Zn with 3 O has 25% (and gains 0.35 e), Zn with 4 O has 13% (and gains 0.15 e), Zn with 4 O has 8% (and gains 0.10 e)", "closest_of_those_metals": "Zn–Zn at 3.01 Å, against 3.14 in the perfect film"}, "film's_change": {"furthest_move": "Zn by 0.69 Å", "move_over_0.5_Å": "2 Zn", "bonds_broken": "1 Zn–O", "bonds_made": "2 Zn–O"}, "trapped_electrons'_Kohn–Sham_level_eV": {"r²SCAN": -0.82, "HSE06": -1.43, "DD-PBE0": -2.48, "HISS": -1.92, "HSE06, relaxed": -1.4}, "formation_energy_eV": {"r²SCAN": 4.5, "HSE06": 4.62, "DD-PBE0": 5.21, "HISS": 5.29, "HSE06, relaxed": 4.63}, "of_which_the_images'_correction_in_r²SCAN_eV": 0.12}, {"charge": "0", "starting_structures": "39, of which 5 gave electrons to the conduction band", "trapped_electrons": {"of_the_highest_filled_level": "Zn with 3 O has 16% (and gains 0.53 e), Zn with 4 O has 13% (and gains 0.37 e), Zn with 4 O has 10% (and gains 0.25 e)", "closest_of_those_metals": "Zn–Zn at 2.61 Å, against 3.14 in the perfect film"}, "film's_change": {"furthest_move": "Zn by 0.47 Å", "bonds_made": "1 Ga–O"}, "atoms_within_3.5_Å_xyz": "Zn -0.87 -1.03 0.68; Zn 1.52 -0.48 -0.19; Zn 0.22 1.41 1.26; Zn -0.47 -1.04 -1.91; O 2.16 0.05 1.64; O -1.58 -2.21 -0.75; O -1.75 2.15 0.56; O 1.29 -1.84 -1.76; Zn 1.05 -1.44 2.53; O -2.84 -0.70 1.04; O -0.83 -1.95 2.48; O 1.55 2.78 0.68; Zn -2.07 2.07 -1.50; O 3.07 0.36 -1.18; O 1.79 -2.62 0.98; O -0.31 2.53 -2.21; O -1.50 -0.03 -3.11", "trapped_electrons'_Kohn–Sham_level_eV": {"r²SCAN": -1.18, "HSE06": -1.92, "DD-PBE0": -2.98, "HISS": -2.47, "HSE06, relaxed": -1.85}, "formation_energy_eV": {"r²SCAN": 3.82, "HSE06": 3.67, "DD-PBE0": 3.79, "HISS": 4.12, "HSE06, relaxed": 3.66}}], "level_(+2/0)_from_the_conduction_edge_eV": {"r²SCAN": -0.19, "HSE06": -0.44, "DD-PBE0": -0.91, "HISS": -0.66, "HSE06, relaxed": -0.46}, "that_level_with_the_lower_forms_one_hop_away_eV": {"r²SCAN": -0.01, "HSE06": -0.28, "DD-PBE0": -0.75, "HISS": -0.57, "HSE06, relaxed": -0.3}, "stable_charge_at_the_conduction_edge,_before_any_hop": {"r²SCAN": "0", "HSE06": "0", "DD-PBE0": "0", "HISS": "0", "HSE06, relaxed": "0"}, "those_methods_agree_on_it": true, "levels_with_every_charge_at_the_chosen_site_eV": {"(+2/+1)": {"r²SCAN": 0.31, "HSE06": 0.06, "DD-PBE0": -0.4, "HISS": -0.14, "HSE06, relaxed": 0.04}, "(+1/0)": {"r²SCAN": -0.68, "HSE06": -0.95, "DD-PBE0": -1.42, "HISS": -1.18, "HSE06, relaxed": -0.97}}, "correlation_energy_U_there,_the_second_electron's_level_less_the_first's_eV": {"r²SCAN": -0.98, "HSE06": -1.01, "DD-PBE0": -1.01, "HISS": -1.03, "HSE06, relaxed": -1.01}, "note_on_the_runs": "A run of rough relaxations has up to four, with the time of all and the steps of the longest.", "run_times": ["rough r²SCAN relaxations of a search, in our DFT code, 30 runs (155 to 156 atoms): 64 to 1,794 s each on 4 vCPUs (AMD EPYC, Intel Xeon).", "relaxations with a learned potential, and not DFT, 2 runs (155 atoms): 6 to 7 s each on one shared H100.", "r²SCAN relaxation and single point, in our DFT code, 4 runs (155 to 156 atoms): 190 to 750 s each on 8 vCPUs (AMD EPYC, Intel Xeon).", "single points in HSE06, DD-PBE0, HISS, with the search for lower states, in our DFT code, 4 runs (155 to 156 atoms): 38 to 89 s each on one H100.", "HSE06 relaxation and single point, in our DFT code, 4 runs (155 to 156 atoms): 20 to 43 s each on one H100.", "the molecule O₂ in each method, in our DFT code (2 atoms): 43 s on one H200.", "r²SCAN force constants by finite differences, in our DFT code (156 atoms): 165 s on 8 vCPUs (AMD EPYC).", "single points in r²SCAN, HSE06, DD-PBE0, HISS, with the search for lower states, in our DFT code (156 atoms): 116 s on one H100.", "single points in HSE06, with the search for lower states, in our DFT code (156 atoms): 33 s on one H100."]}